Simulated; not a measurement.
{"formula": "HfMoSn", "space_group": "I4mm", "property": "Bader charges", "method": {"name": "r²SCAN, with Bader's analysis of the density", "program": "our DFT code", "known_error": "In our tests on over 100 crystals, our DFT code's and VASP's mean charges of an element differed by 0.01 e in the median, and by about 0.3 e at most, in perchlorates, where our DFT code's match a calculation with all the electrons."}, "notes": ["A Bader charge is not an oxidation state: in a salt it's usually smaller, and in an alloy it also counts how the atoms share the space.", "Our own script averages the atoms' charges, and gives any maximum of the density on a bond between two like atoms of a non-metal or metalloid to those atoms.", "Electrons between the atoms, as in an electride, count as an atom's unless the density has a maximum there.", "The values leave out spin–orbit coupling."], "caution": "The crystal's structure or ground state is in some doubt; see the notes after the results.", "structure": {"cell": {"a": 3.545, "c": 9.164}, "sites": [["Hf", "2a", 0, 0, 0], ["Mo", "2a", 0, 0, 0.3441], ["Sn", "2a", 0, 0, 0.6817]], "relaxed_in": "r²SCAN", "starting_structure": "a calculated one from the Alexandria database"}, "values": {"mean_charges_e": {"Hf": 1.2, "Mo": -0.67, "Sn": -0.53}, "mean_basin_volumes_Å3": {"Hf": 15.1, "Mo": 20.8, "Sn": 21.8}}, "ground_state": {"method": "r²SCAN", "program": "our DFT code", "energy_above_hull_meV_per_atom": 80, "magnetic_order": "none"}, "notes_on_the_results": {"notes": ["The remaining notes are on the crystal's structure and ground state.", "The ground state's bands, in r²SCAN, touch or overlap only slightly, and that functional can close a real gap.", "Spin–orbit coupling takes the ground state's density of states at the Fermi level from 0.13 to 0.17 per eV per atom."]}, "run_times": {"this_property": ["Our DFT code, r²SCAN single point with Bader charges (3 atoms, 4,000 k-points): 26 s on 4 vCPUs (AMD EPYC)."]}}